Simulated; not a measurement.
{"step": "CoH(PF3)4* → CoH(PF3)3* + PF3*", "covered_by": "Cl*, 10 in the cell, or 6.4 a nm²", "face": "CoSi(100)", "about": "Part of a network of reactions for the thermal atomic layer deposition of CoSi on itself. The slab was cut from the crystal at rev-vdW-DF2's lattice (a = 4.419 Å), and is 7.5 Å thick, with its lowest 50% of atoms held and Co and Si outermost. In rev-vdW-DF2 it had the lowest surface energy, by only 1 to 3%, of 29 endings of 6 low-index faces that aren't polar, each in its smallest cell, at chemical potentials midway between those of the film's equilibria with its two neighbouring solids. In rev-vdW-DF2's tests of this slab with Cl, CO and an adatom, a finer k-mesh than the energies' moved an energy of adsorption by up to 0.008 eV (0.5%), a wider cell (where the site was the same) by 0.005 eV (0.3%), and more held layers by 0.01 eV (0.7%), where the percentages are of those energies' mean size. The clean slab has no moment in rev-vdW-DF2, but r²SCAN+rVV10 has a magnetic state that is 20 meV an atom lower, which isn't used.", "method": "Plane-wave PAW DFT in our DFT code. rev-vdW-DF2 made the structures and vibrations, from starts that learned potentials proposed, and r²SCAN+rVV10, optB88-vdW and RPBE are single points on those structures. optB88-vdW is close kin to rev-vdW-DF2, so their agreement shows little. RPBE has no dispersion, so it binds large fragments too weakly, to the slab and to each other. A star marks what is adsorbed. Energies are electronic, with no zero-point energy unless they say so. PET-MAD ran with D3 dispersion. The slab is Co64Si64, with its lowest 64 atoms held, in a cell of 1.56 nm² by 30 Å, with a dipole correction. Its k-mesh is 2×2 shifted for structures and 2×2 shifted for energies, which are extrapolated from a Gaussian smearing of 0.2 eV. Each energy had a search for lower electronic states. rev-vdW-DF2's also tested for a magnet, and the other methods have spin only where it found one. In a bond or a structure the slab's atoms are marked (s) and the layer's (l), and z is from the slab's highest atom under the layer alone. Atoms count as bonded within 1.22 times the sum of their covalent radii plus 0.1 Å, and hollows of different stacking aren't told apart. Wavenumbers are with the slab held still, so by the reduced mass the stretch of a bond to one of its atoms is too low, by up to about half where that atom is much the lighter. The layer is held still too, so the stretch of a heavy atom's bond to one of its light atoms can be several times too low. The layer's copies are spectators, and whatever the equation names is added to them. Every structure has that same count, which stay whole on the slab but are arranged anew, and its energy is taken against the layer alone, as its own search arranged it, which needn't be the lowest way. What is added can squeeze the spectators into the rest of a small cell, which can cost more than on a wide face at this coverage. Only a metal atom that is added, bare or in a complex, may bond to spectators, and not if one of its ligands is their like. Any other bond to one counts as another species, and so as another step. Whether such a layer would form, or last at a process's temperature, isn't tested here. Each reactant and product is at its lowest found, in a cell of its own with the whole layer. But CoH(PF3)4* was sought by landing the free molecule, so a lower form may lie behind a barrier. A path may pass through such a form, and the values still count from the given one.", "the_layer_alone_in_rev-vdW-DF2": {"copies_by_their_bonds": {"Cl to 1 Co and 1 Si": 6, "Cl to 1 Co": 2, "Cl to 1 Si": 2}}, "search": "The learned potential PET-MAD began 18 scans and 40 guesses with the bonds half made, tried tops in 112 further arrangements of the spectators, and refined the lowest. DFT tried 2 of its lowest paths, and a lower one may exist. Moves between sites, of the spectators too, are taken to be faster than the step.", "known_errors": ["Against 15 barriers of small molecules on Ru, Rh, Ir and NiAl, derived from measurements (three are those of functionals that match molecular beams, one of them RPBE), the mean absolute error was 0.41 eV (46% of the mean size) in rev-vdW-DF2, 0.50 (55%) in r²SCAN+rVV10, 0.35 (39%) in optB88-vdW and 0.16 (18%) in RPBE. On average rev-vdW-DF2 put the 7 from the gas 0.56 eV (77%) too low, the 5 splittings on the surface 0.29 eV (31%) too low and the 3 recombinations 0.28 eV (22%) too high. In rev-vdW-DF2, 29 differences between them of over 0.2 eV (0.87 on average) were 58% off, and 86% had the right sign. So rev-vdW-DF2 missed our pass mark (0.2 eV and 25%, with differences under 50% off and 85% right in sign). RPBE met it. Trends between faces are barely tested. No measured case had a halogen, a precursor or a large ligand, or was on Mo or a silicide.", "In all 26 whole reactions that were checked against tabulated enthalpies (of metal halides, carbonyls and RuO₄), all four methods put the way from the gaseous precursor to the film too far uphill, by a mean 1.6 to 1.9 eV a molecule (47% to 57% of the mean size). Their spread doesn't show this error, and how it's shared among the steps is unknown.", "That check is of clean faces. Among spectators only two values were checked, water's binding among O on Ru and CO's barrier to burning among O on Rh (with 0.44 of a layer, against the measured 0.5), and the mean absolute error was 0.18 eV (20% of the mean size) in rev-vdW-DF2, 0.33 (37%) in r²SCAN+rVV10, 0.18 (21%) in optB88-vdW and 0.27 (30%) in RPBE. These are too few for a pass.", "A lower arrangement may exist. A fragment that is no step's reactant has seldom had such a start.", "Of 161 random states and tops on covered faces, a search twice as long from another seed found one lower by over 0.1 eV for 29 (18%), by 1.12 eV at most, and only a higher one for 25. It found one for 1 of the 2 that had none.", "In 14 random cases with no spin in the narrower cells, VASP's r²SCAN+rVV10 gave the saddles' heights over their two ends within 0.008 eV of this program's on average (1.0% of their mean size), and 0.04 eV at worst."], "outcome": "The top is a saddle that was converged on DFT's forces, with a negative curvature along its mode. DFT relaxations from its two sides gave the structures before and after it. Those could stop at 0.05 eV/Å, so either may be a shelf and no true minimum.", "top_above_the_reactants_eV": {"covered": {"rev-vdW-DF2": 1.34, "r²SCAN+rVV10": 1.45, "optB88-vdW": 1.2, "RPBE": 1.82, "range": "0.62 eV, 43% of their mean size (0.25 eV without RPBE)"}}, "top_above_the_free_molecule_eV": {"covered": {"rev-vdW-DF2": 0.84, "r²SCAN+rVV10": 0.85, "optB88-vdW": 0.46, "RPBE": 2.16, "range": "1.70 eV, 158% of their mean size (0.39 eV without RPBE)", "signs": "agree"}}, "rates": {"about": "By transition-state theory, at kT/h over the highest in free energy of the top and the two sides, with no tunnelling, diffusion or count of equivalent paths. Where two fragments meet, a constant is per site, and is to be multiplied by both coverages. The adsorbate's atoms vibrate harmonically on a rigid slab, with imaginary modes and those under 50 cm⁻¹ raised to that, which understates the entropy of what is loosely bound. They leave out the layer's own vibrations and the entropy of its arrangements. The products apart have no energy here, so no rise to them is counted.", "°C": [200, 300, 400], "forward": {"rev-vdW-DF2_zero_point_change_to_the_top_eV": -0.04, "rev-vdW-DF2_prefactor_over_the_top_at_300_°C_per_s": "4.0e+12", "log10_rate_constant_per_s": {"rev-vdW-DF2": [-1.3, 1.1, 2.9], "r²SCAN+rVV10": [-2.5, 0.2, 2.1], "optB88-vdW": [0.2, 2.4, 4.0], "RPBE": [-6.4, -3.0, -0.7], "range": [6.6, 5.4, 4.7], "range_without_RPBE": [2.7, 2.2, 1.9]}}, "from_the_gas": {"about": "Of an ideal gas that is trapped at every collision, and then either leaves or takes this step, on 15 sites a nm². It assumes a free way to where the path begins, which may be a ready hole in the layer, so the real chance may be orders of magnitude lower.", "collisions_per_site_and_s_at_10_Pa": [4000.0, 3600.0, 3300.0], "log10_chance_per_collision_if_the_way_in_is_free": {"rev-vdW-DF2": [-14.4, -12.7, -11.4], "r²SCAN+rVV10": [-14.6, -12.8, -11.5], "optB88-vdW": [-10.4, -9.3, -8.6], "RPBE": [-28.5, -24.3, -21.3], "range": [18.1, 15.0, 12.7], "range_without_RPBE": [4.2, 3.5, 2.9]}}}, "in_rev-vdW-DF2": {"apart": {"CoH(PF3)4*": "it lies clear of the slab"}, "along_the_path": {"before": {"eV_against_the_top_on_the_structures_mesh": -1.3, "parting_Co1–P7_Å": 2.07, "bonded": "it lies clear of the slab"}, "top": {"eV_against_the_top_on_the_structures_mesh": 0.0, "parting_Co1–P7_Å": 3.04, "bonded": "it lies clear of the slab; Co to a spectator's Cl"}, "after": {"eV_against_the_top_on_the_structures_mesh": -0.41, "parting_Co1–P7_Å": 5.25, "bonded": "it lies clear of the slab; Co to a spectator's Cl"}}, "at_the_top": {"bonds_to_the_slab_Å": "none, and the nearest contact is 3.43 Å", "own_bonds_Å": {"Co1–P3": 2.07, "F2–P3": 1.58, "P3–F4": 1.58, "P3–F5": 1.57, "F6–P7": 1.58, "P7–F8": 1.6, "P7–F9": 1.59, "Co1–P11": 2.09, "F10–P11": 1.57, "P11–F12": 1.57, "P11–F13": 1.57, "Co1–P15": 2.13, "F14–P15": 1.57, "P15–F16": 1.57, "P15–F17": 1.57, "Co1–H18": 1.5}, "bader_charge_e": 0.3, "bader_charges_e": {"Co1": 0.27, "F2": -0.78, "P3": 2.42, "F4": -0.79, "F5": -0.79, "F6": -0.78, "P7": 2.37, "F8": -0.79, "F9": -0.81, "F10": -0.81, "P11": 2.44, "F12": -0.79, "F13": -0.79, "F14": -0.79, "P15": 2.4, "F16": -0.78, "F17": -0.79}, "work_function_eV": {"the_layer_alone": 6.02, "with_it": 5.65}, "moment_of_the_cell_μB": 0.43, "wavenumbers_cm-1": "49i 17 19 22 29 40 47 51 54 57 67 71 76 86 100 106 115 134 174 185 192 201 213 214 278 297 317 321 339 344 348 355 362 363 377 447 474 487 494 625 716 754 782 801 805 818 829 832 838 845 862 864 879 1942", "to_the_nearest_spectators_Å": ["Co1–Cl(l) 2.45", "P7–Cl(l) 2.91", "F9–Cl(l) 3.16"], "structure_Å": "Co1 0.00 0.00 4.20; F2 -0.98 0.72 7.16; P3 -0.32 1.24 5.83; F4 -1.18 2.55 5.65; F5 0.96 1.90 6.45; F6 -4.00 1.67 4.19; P7 -2.95 0.57 3.75; F8 -3.45 -0.54 4.80; F9 -3.70 -0.04 2.49; F10 2.68 -0.34 2.51; P11 2.05 -0.32 3.96; F12 2.99 0.77 4.60; F13 2.77 -1.59 4.55; F14 -1.63 -2.73 3.98; P15 -0.64 -1.91 4.88; F16 -1.40 -2.02 6.25; F17 0.43 -3.03 5.15; H18 0.46 1.36 3.77; Cl(l) -0.42 -0.39 1.82; Cl(l) -2.22 2.71 1.92; Cl(l) -6.74 -0.29 1.69"}}, "notes": ["The clean face's top is no saddle.", "In RPBE the reactant lies above the free molecule at this structure, so barriers and rates from that state mean little there."], "doubts": ["Some of these results are doubtful; see the notes after them."], "notes_on_the_results": {"doubts": ["The top has a moment, but r²SCAN+rVV10 would make the whole slab a magnet. So that method ran without spin, and its energy includes rev-vdW-DF2's change with spin, of -0.02 eV."]}, "run_times": ["a search for a fragment's layers with the learned potential PET-MAD (152 atoms): 6,152 s on 16 vCPUs (AMD EPYC).", "anneals by molecular dynamics, and relaxations with a learned potential, and not DFT (138 atoms): 116 s on one shared H100.", "relaxations with a learned potential, and not DFT (138 atoms): 2 s on one shared H100.", "rev-vdW-DF2 relaxation of a slab in our DFT code, 4 runs (138 atoms): 131 to 196 s each on 16 vCPUs (AMD EPYC).", "rev-vdW-DF2 single point on a slab in our DFT code, with a search for lower electronic states, 5 runs (138 to 156 atoms): 67 to 3,270 s each on 16 vCPUs (AMD EPYC, Intel Xeon).", "a search for a fragment's poses with the learned potential PET-MAD (146 atoms): 1,573 s on 16 vCPUs (AMD EPYC).", "a search for a step's saddles with the learned potential PET-MAD, 2 runs (146 to 156 atoms): 3,030 to 6,807 s each on 16 vCPUs (AMD EPYC).", "a search for a fragment's poses among spectators with the learned potential PET-MAD (156 atoms): 2,223 s on 16 vCPUs (Intel Xeon).", "rev-vdW-DF2 search for a saddle and its ends in our DFT code, with the learned potential PET-MAD choosing the steps (156 atoms): 4,894 s on 16 vCPUs (Intel Xeon).", "r²SCAN+rVV10 single point on a slab in our DFT code, with a search for lower electronic states, 2 runs (138 to 156 atoms): 334 to 1,039 s each on 16 vCPUs (AMD EPYC, Intel Xeon).", "optB88-vdW single point on a slab in our DFT code, with a search for lower electronic states, 2 runs (138 to 156 atoms): 75 to 4,253 s each on 16 vCPUs (AMD EPYC, Intel Xeon).", "RPBE single point on a slab in our DFT code, with a search for lower electronic states, 2 runs (138 to 156 atoms): 50 to 1,040 s each on 16 vCPUs (AMD EPYC).", "rev-vdW-DF2 force constants of an adsorbate by finite differences in our DFT code, 3 runs (156 atoms): 1,305 to 1,508 s each on 16 vCPUs (AMD EPYC)."]}